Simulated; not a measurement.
{"formula": "La2AgGeSe5", "space_group": "Cmc2_1", "property": "electric field gradients and quadrupole couplings", "method": {"name": "r²SCAN+rVV10", "program": "dft", "known_error": "In our tests on 74 crystals, 83 quadrupole couplings of various elements lay typically 10% from the measured ones, and within 25% four times in five, though small ones can be far off."}, "notes": ["The gradients are for atoms at rest. Vzz is the tensor's principal value of largest size. A coupling is the size of eQVzz/h, for the isotope's tabulated quadrupole moment Q (Stone, IAEA, INDC(NDS)-0833, 2021). A site's number counts its element's sites in the structure's order."], "caution": "Some of these results are doubtful; see the notes after them.", "structure": {"cell": {"a": 4.361, "b": 17.749, "c": 11.602}, "sites": [["Ag", "4a", 0, 0.2197, 0], ["La", "4a", 0, 0.1223, 0.3466], ["La", "4a", 0, 0.1263, 0.7262], ["Ge", "4a", 0, 0.4323, 0.5725], ["Se", "4a", 0, 0.0425, 0.9842], ["Se", "4a", 0, 0.2949, 0.3548], ["Se", "4a", 0, 0.3136, 0.6775], ["Se", "4a", 0, 0.3661, 0.0321], ["Se", "4a", 0, 0.4974, 0.7583]], "relaxed_in": "r²SCAN+rVV10", "starting_structure": "a calculated one from the Alexandria database"}, "values": {"sites": {"Ag": {"Vzz_1e21_V_per_m2": 4.31, "asymmetry": 0.74}, "La1": {"Vzz_1e21_V_per_m2": 6.11, "asymmetry": 0.31, "Vzz_axis": "at 62° to its shortest bond (to Se)", "isotope": "139La", "quadrupole_coupling_size_MHz": 30.4, "highest_NQR_line_MHz": 6.46}, "La2": {"Vzz_1e21_V_per_m2": -9.5, "asymmetry": 0.75, "Vzz_axis": "along a", "isotope": "139La", "quadrupole_coupling_size_MHz": 47.3, "highest_NQR_line_MHz": 9.53}, "Ge": {"Vzz_1e21_V_per_m2": -4.25, "asymmetry": 0.88, "isotope": "73Ge", "quadrupole_coupling_size_MHz": 20.2, "highest_NQR_line_MHz": 3.14}, "Se1": {"Vzz_1e21_V_per_m2": 32.4, "asymmetry": 0.37}, "Se2": {"Vzz_1e21_V_per_m2": 7.24, "asymmetry": 0.85}, "Se3": {"Vzz_1e21_V_per_m2": 24.3, "asymmetry": 0.27}, "Se4": {"Vzz_1e21_V_per_m2": -2.96, "asymmetry": 0.29}, "Se5": {"Vzz_1e21_V_per_m2": 19.2, "asymmetry": 0.35}}}, "ground_state": {"method": "r²SCAN+rVV10", "program": "dft", "energy_above_hull_meV_per_atom": 94, "magnetic_order": "none"}, "notes_on_the_results": {"notes": ["At Ag, Ge, Se1, Se2, Se3, Se4 and Se5, a coarser mesh of k-points may change the gradient by up to a quarter, or by 0.04 × 10²¹ V/m² where it is small.", "Where the asymmetry is near 1, Vzz's sign and axis say little."]}, "run_times": {"this_property": ["r²SCAN+rVV10 single point with electric field gradients, 2 runs (18 atoms): 38 s (240 k-points) and 59 s (450 k-points) on 16 vCPUs (AMD EPYC)."]}}